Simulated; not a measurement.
{"formula": "Rb2IClF6", "space_group": "P1", "property": "band gap", "method": {"name": "HSE06, without phonons or spin–orbit coupling, but for the values that name the coupling", "program": "dft"}, "notes": ["HSE06's band edges were sought on its k-mesh, at points where the ground state's bands lie at or near their edges, and where its own levels pointed to a narrower gap. So a place that symmetry doesn't fix is usually taken from those bands, and is only rough.", "The change that spin–orbit coupling makes to the gap is from HSE06 made self-consistent with it.", "Coordinates of k are in the reciprocal axes of the conventional cell."], "caution": "The crystal's structure or ground state is in some doubt; see the notes after the results.", "values": {"band_gap_eV": 4.67, "gap_type": "indirect, but nearly direct", "valence_top_at": "near k = (0.11, −0.3, 0.34)", "conduction_bottom_at": "zone-boundary point k = (0.5, 0, 0)", "least_direct_gap_eV": 4.7, "least_direct_gap_at": "zone-boundary point k = (0.5, 0, 0)", "band_gap_with_spin_orbit_eV": 4.3, "gap_type_with_spin_orbit": "indirect", "least_direct_gap_with_spin_orbit_eV": 4.33}, "structure": {"cell": {"a": 4.863, "b": 7.089, "c": 7.684, "alpha": 63.48, "beta": 60.74, "gamma": 77.68}, "sites": [["Rb", "1a", 0, 0, 0], ["Rb", "1a", 0.3678, 0.5754, 0.7111], ["I", "1a", 0.217, 0.2779, 0.3635], ["Cl", "1a", 0.7666, 0.9048, 0.7212], ["F", "1a", 0.1073, 0.2325, 0.1639], ["F", "1a", -0.065, 0.3532, 0.6482], ["F", "1a", 0.1033, 0.572, 0.2372], ["F", "1a", 0.474, 1.016, 0.375], ["F", "1a", 0.5768, 0.3803, 0.0856], ["F", "1a", 0.5071, 0.3539, 0.4272]], "relaxed_in": "r²SCAN", "starting_structure": "a calculated one from the Alexandria database"}, "ground_state": {"method": "r²SCAN", "program": "dft", "energy_above_hull_meV_per_atom": 19, "band_gap_eV": 3.86, "band_gap_with_spin_orbit_eV": 3.51, "magnetic_order": "none"}, "notes_on_the_results": {"notes": ["The remaining notes are on the crystal's structure and ground state.", "The crystal's relaxation moved far from the starting structure."], "on_the_method": {"known_error": "In our tests on ten ionic halides to which it gave 4 to 6 eV, HSE06 was 1.1 to 2.6 eV narrower than the measured band gap."}}, "run_times": {"this_property": ["HSE06 single point with band energies, 2 runs (10 atoms, 36 k-points): 27 s (bands at 4 k-points) and 30 s (bands at 7 k-points) on 16 vCPUs (Intel Xeon).", "HSE06+SOC single point with band energies (10 atoms, 36 k-points, bands at 4 k-points): 4.7 min on 16 vCPUs (Intel Xeon).", "Together these used 91 vCPU-minutes."]}}